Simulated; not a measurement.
{"formula": "ZrPd6Au2", "space_group": "P4_2/mnm", "property": "relaxed structure and formation energy", "method": {"name": "r²SCAN", "program": "dft", "known_error": "On alloys and other crystals with few anions or none in our tests, it missed measured formation enthalpies by 0.05 eV per atom and volumes by 1.5% on average. Its competing phases and elements may have used any of our builds. Put on one zero, their energies agreed within 0.13 meV per atom in nine of ten, but about one magnetic run in fifty ended in another state."}, "notes": ["A learned potential took the relaxation's first steps, and DFT finished it. No distortion of lower symmetry was looked for, except any that an order of spins or orbitals brings, so the crystal may be unstable against one.", "The values with spin–orbit coupling rest on a further run, with no atom moved. All the others leave it out.", "The hull is built from a list of measured and predicted phases of these elements, in the same method. Most of those were relaxed by a learned potential and then loosely by DFT, which in a few left the potential's cell as it was.", "In our tests the cohesive energies of 22 transition metals missed by 0.4 eV per atom on average, and a compound carries its elements' errors in proportion.", "The states at the Fermi level are averaged over about 0.1 eV.", "A label such as Pd1 counts that element's sites, in the structure's order.", "The formation energy is relative to ω-Zr (lower in r²SCAN than its usual form), fcc Pd (ferromagnetic in r²SCAN, unlike the real metal; the moments lower that metal by about 10 meV per Pd atom) and fcc Au.", "Our list of phases has no other structure of this formula, so none was compared."], "structure": {"cell": {"a": 8.378, "c": 4.095}, "sites": [["Zr", "2a", 0, 0, 0], ["Pd", "4f", 0.3395, 0.3395, 0], ["Pd", "8i", 0.0046, 0.3311, 0], ["Au", "4g", 0.3267, 0.6733, 0]], "relaxed_in": "r²SCAN", "before_relaxation": {"source": "a calculated one from the Alexandria database", "space_group": "P4_2/mnm", "cell": {"a": 8.46, "c": 4.135}, "sites": [["Zr", "2a", 0, 0, 0], ["Pd", "4f", 0.3392, 0.3392, 0], ["Pd", "8i", 0.0046, 0.3316, 0], ["Au", "4g", 0.3271, 0.6729, 0]]}}, "values": {"formation_energy_eV_per_atom": -0.464, "energy_above_hull_meV_per_atom": 0, "cohesive_energy_eV_per_atom": 4.59, "band_gap_eV": 0.0, "states_at_fermi_level_per_eV_per_atom": 0.38, "unenhanced_sommerfeld_coefficient_mJ_per_K2_per_mol_of_atoms": 0.88, "density_g_per_cm3": 12.98, "volume_Å3_per_atom": 15.97, "magnetic_order": "none", "formation_energy_with_spin_orbit_eV_per_atom": -0.47, "band_gap_with_spin_orbit_eV": 0.0, "states_at_fermi_level_with_spin_orbit_per_eV_per_atom": 0.39, "dimensions_of_bonding": 3, "is_polar": false, "nearest_neighbours_Å": {"Zr–Pd": 2.77, "Pd–Au": 2.78}, "neighbours": {"Zr": "8 Pd (4 at 2.77 and 4 at 2.79 Å) and 4 Au at 2.90 Å [cuboctahedron]", "Pd1": "2 Zr at 2.79 Å, 4 Au (2 at 2.80 and 2 at 2.84 Å) and 6 Pd (2 at 2.81 and 4 at 2.85 Å) [cuboctahedron]", "Pd2": "1 Zr at 2.77 Å, 3 Au (1 at 2.78 and 2 at 2.82 Å) and 8 Pd at 2.81 to 2.86 Å [cuboctahedron]", "Au": "10 Pd at 2.78 to 2.84 Å and 2 Zr at 2.90 Å [cuboctahedron]"}, "lowest_mixture_of_other_formulas": [{"formula": "ZrPd6Au", "space_group": "P4/mmm", "share_of_atoms": 0.667, "formation_energy_eV_per_atom": -0.496, "structure_is_from": "Alexandria"}, {"formula": "ZrPd6Au5", "space_group": "Cmmm", "share_of_atoms": 0.333, "formation_energy_eV_per_atom": -0.382, "structure_is_from": "Alexandria"}], "energy_above_that_mixture_meV_per_atom": -6}, "notes_on_the_results": {"notes": ["The relaxed crystal is itself among the listed phases, one from Alexandria.", "No lower state came from starting with parallel spins."]}, "run_times": {"relaxation_and_ground_state": ["The learned potential PET-MAD, first guess at the structure, which DFT may not use (18 atoms): 14 s on 4 vCPUs (AMD EPYC).", "r²SCAN single point, 5 runs (18 atoms): from 20 s (108 k-points, light settings) to 71 s (300 k-points) on 4 vCPUs (Intel Xeon), summing to 3.7 min.", "r²SCAN relaxation (18 atoms, 160 k-points, 5 steps): 17 s on 16 vCPUs (Intel Xeon).", "r²SCAN single point with band energies (18 atoms, 160 k-points, bands at 103 k-points): 30 s on 16 vCPUs (Intel Xeon).", "r²SCAN single point with density of states (18 atoms, 64 k-points, 512-point k-mesh for the density of states): 9 s on 16 vCPUs (AMD EPYC).", "r²SCAN+SOC single point with density of states (18 atoms, 64 k-points, 512-point k-mesh for the density of states): 87 s on 16 vCPUs (Intel Xeon).", "Together these used 54 vCPU-minutes."]}}